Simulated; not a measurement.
{"formula": "Si2TeSe3", "space_group": "Cm", "property": "Pockels effect", "method": {"name": "r²SCAN perturbation theory for χ⁽²⁾, the Raman tensors and the Born charges, and r²SCAN+rVV10 finite displacements for the vibrations at Γ, in a clamped cell at 0 K and at low optical frequency", "program": "The DFT code, with our own scripts for combining those by Veithen, Gonze and Ghosez's formula", "known_error": "In our tests on three crystals whose gaps in r²SCAN are under 1.5 eV, CdSe's r was 0.9 times the measured one, GaAs's 1.4 times, and CuCl's had the wrong sign."}, "notes": ["r is in Voigt's notation, with x along a, y along b and z normal to both. Symmetry gives the entries that aren't listed, and all change sign in the inverted crystal.", "Each largest value is over all polarisations of the light and directions of the field. The field's sense, which isn't given, is the one that makes r positive, and its parts' signs follow that.", "A field E changes the refractive index n by −n³rE/2.", "A direction in square brackets is a lattice vector's.", "The electrons' and the ions' parts are given for the six largest entries only.", "The values leave out spin–orbit coupling.", "The remaining notes are on the crystal's structure and ground state.", "The gap in r²SCAN+rVV10 is typically 20 to 30% too narrow, by our tests."], "values": {"largest_r_pm_per_V": 0.94, "largest_n3r_pm_per_V": 8.12, "largest_n3r_over_the_permittivity_along_the_field_pm_per_V": 1.8, "of_the_largest_r": {"light_polarised": "along [1 0 −1]", "field": "at θ = 85° from z and φ = 180° from x", "electrons_part_pm_per_V": 0.72, "ions_part_pm_per_V": 0.21, "clamped_permittivity_along_the_field": 4.53, "vibrations_that_give_most": [{"frequency_cm-1": 225, "part_pm_per_V": 0.07, "kinetic_energy": "88% on Se"}, {"frequency_cm-1": 48, "part_pm_per_V": 0.07, "kinetic_energy": "69% on Se and 31% on Te"}, {"frequency_cm-1": 176, "part_pm_per_V": 0.03, "kinetic_energy": "61% on Se and 30% on Te"}]}, "r_pm_per_V": {"r11": -0.83, "r33": -0.32, "r51": 0.29, "r23": -0.21, "r53": -0.13, "r31": -0.08, "r62": 0.05, "r21": 0.03, "r13": 0.03, "r42": 0.03}, "electrons_parts_pm_per_V": {"r11": -0.78, "r33": -0.66, "r51": -0.01, "r23": -0.21, "r53": -0.29, "r31": -0.31}, "ions_parts_pm_per_V": {"r11": -0.05, "r33": 0.34, "r51": 0.3, "r23": 0.0, "r53": 0.16, "r31": 0.23}, "refractive_indices_for_light_polarised": {"at θ = 63° from z and φ = 180° from x": 2.05, "at θ = 27° from z and φ = 0° from x": 2.236, "along b": 2.578}}, "structure": {"cell": {"a": 11.356, "b": 5.985, "c": 6.254, "beta": 122.02}, "sites": [["Si", "4b", 0, 0.2455, 0], ["Te", "2a", 0.3642, 0, 0.6309], ["Se", "2a", 0.1269, 0, 0.9208], ["Se", "2a", 0.6197, 0, 0.3191], ["Se", "2a", 0.88, 0, 0.0957]], "relaxed_in": "r²SCAN+rVV10", "starting_structure": "a calculated one from the Open Quantum Materials Database"}, "ground_state": {"method": "r²SCAN+rVV10", "program": "dft", "energy_above_hull_meV_per_atom": 31, "magnetic_order": "none"}, "notes_on_the_results": {"notes": ["The electrons' response keeps r²SCAN's own gap, which is about 1.6 eV on its k-mesh, though a mesh can miss the band edges. The cell is clamped, as above its acoustic resonances, so the part that a piezoelectric strain adds is left out.", "The product n³r is largest for about the same light and field as r.", "The ratio of n³r to the clamped permittivity along the field is largest for about the same light and field as r."]}, "run_times": {"this_property": ["r²SCAN DFPT Raman tensors and χ⁽²⁾ with their ground state (6 atoms, 4×4×4 k-mesh, 6×6×6 k-mesh for the density and further k-points of its own for the field's response): 92 s on 16 vCPUs (AMD EPYC).", "r²SCAN+rVV10 finite-difference Γ-point phonons with their ground state (6 atoms, 96 k-points): 67 s on 16 vCPUs (AMD EPYC).", "r²SCAN DFPT permittivity and Born charges with their ground state (6 atoms, 96 k-points, further k-points of its own for the field's response): 24 s on 16 vCPUs (AMD EPYC).", "Together these used 49 vCPU-minutes."]}}